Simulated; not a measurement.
{"formula": "KTlAg2I4", "space_group": "I222", "property": "relaxed structure and formation energy", "method": {"name": "r²SCAN+rVV10", "program": "our DFT code"}, "notes": ["A learned potential took the relaxation's first steps, and DFT finished it. No distortion of lower symmetry was looked for, except any that an order of spins or orbitals brings, so the crystal may be unstable against one.", "The values with spin–orbit coupling rest on a further run, with no atom moved. All the others leave it out. In our tests on six compounds, our DFT code and VASP differed by 0.01 eV per atom on average in the coupling's effect on the formation energy.", "The hull is built from a list of measured and predicted phases of these elements, in the same method. Most of those were relaxed by a learned potential and then loosely by DFT, which in a few left the potential's cell as it was.", "In our tests the cohesive energies of 22 transition metals missed by 0.4 eV per atom on average, and a compound carries its elements' errors in proportion.", "Without spin–orbit coupling, which lowers free atoms of Tl, Pb, Bi and Po, the cohesive energy is too high.", "The formation energy is relative to bcc K, hcp Tl, fcc Ag and solid I₂.", "Our list of phases has no other structure of this formula, so none was compared.", "r²SCAN+rVV10 puts Cu's and Ag's filled d levels too high, so such a compound's gap is typically 1 to 2 eV too narrow, and can close."], "values": {"formation_energy_eV_per_atom": -0.679, "energy_above_hull_meV_per_atom": 68, "cohesive_energy_eV_per_atom": 2.61, "band_gap_eV": 2.18, "gap_is_direct": false, "least_direct_gap_eV": 2.78, "density_g_per_cm3": 5.42, "volume_Å3_per_atom": 37.0, "magnetic_order": "none", "formation_energy_with_spin_orbit_eV_per_atom": -0.647, "band_gap_with_spin_orbit_eV": 2.1, "least_direct_gap_with_spin_orbit_eV": 2.14, "dimensions_of_bonding": 3, "is_polar": false, "nearest_neighbours_Å": {"Ag–I": 2.66, "K–I": 3.5, "Tl–I": 3.5}, "neighbours": {"K": "8 I (4 at 3.50 and 4 at 3.81 Å) [distorted KI₈ cube]", "Tl": "8 I (4 at 3.50 and 4 at 3.81 Å) [distorted TlI₈ cube]", "Ag": "4 I (2 at 2.66 and 2 at 3.42 Å) and 1 Ag at 2.92 Å [AgI₄, all to one side, with angles of 88, 149 and 164°]", "I": "2 Ag at 2.66 and 3.42 Å, 2 Tl at 3.50 and 3.81 Å and 2 K at 3.50 and 3.81 Å"}, "lowest_mixture_of_other_formulas": [{"formula": "TlAgI2", "space_group": "I4/mcm", "share_of_atoms": 0.5, "formation_energy_eV_per_atom": -0.512, "structure_is_from": "the Materials Project"}, {"formula": "K2AgI3", "space_group": "Pnma", "share_of_atoms": 0.375, "formation_energy_eV_per_atom": -1.221, "structure_is_from": "the Materials Project"}, {"formula": "AgI", "space_group": "P6_3mc", "share_of_atoms": 0.125, "formation_energy_eV_per_atom": -0.269, "structure_is_from": "the Materials Project"}], "energy_above_that_mixture_meV_per_atom": 68}, "structure": {"cell": {"a": 8.377, "b": 8.407, "c": 8.407}, "sites": [["K", "2a", 0, 0, 0], ["Tl", "2c", 0, 0, 0.5], ["Ag", "4j", 0, 0.5, 0.1736], ["I", "8k", 0.222, 0.2779, 0.2182]], "relaxed_in": "r²SCAN+rVV10", "before_relaxation": {"source": "a calculated one from the Alexandria database", "space_group": "I222", "cell": {"a": 8.534, "b": 8.594, "c": 8.963}, "sites": [["K", "2a", 0, 0, 0], ["Tl", "2c", 0, 0, 0.5], ["Ag", "4j", 0, 0.5, 0.1689], ["I", "8k", 0.2208, 0.2823, 0.2025]]}}, "notes_on_the_results": {"notes": ["Through its 8 I, Tl shares edges with 8 Ag, and corners with 8 Tl. Through its 4 I, Ag shares edges with 4 Tl, and corners with 4 Ag (Ag–I–Ag 173°). That count leaves out K.", "No moments survive from a start with parallel spins.", "The band gap is indirect, from the zone-boundary point k = (0, 0, 1) to a point near k = (0.08, 0, 0). The least direct gap lies at a point near k = (0, 0, 0.44). Here k is in the reciprocal axes of the conventional cell."], "on_the_method": {"known_error": "On compounds with a large volume per atom in our tests, it missed measured formation enthalpies by 0.06 eV per atom and volumes by 1.7% on average. Its competing phases and elements may have used any of our builds. Put on one zero, their energies agreed within 0.13 meV per atom in nine of ten, but about one magnetic run in fifty ended in another state."}}, "run_times": {"relaxation_and_ground_state": ["The learned potential PET-MAD, first guess at the structure, which DFT may not use (8 atoms): 18 s on 4 vCPUs (AMD EPYC).", "Our DFT code, r²SCAN+rVV10 single point, 2 runs (8 atoms, 3×3×3 k-mesh): 9 s and 23 s (spin-polarised) on 4 vCPUs (Intel Xeon).", "Our DFT code, r²SCAN+rVV10 relaxation (8 atoms, 3×3×3 k-mesh, 7 steps): 24 s on 4 vCPUs (Intel Xeon).", "Our DFT code, r²SCAN+rVV10 relaxation (8 atoms, 5×5×5 k-mesh, 5 steps): 20 s on 16 vCPUs (Intel Xeon).", "Our DFT code, r²SCAN+rVV10 single point with band energies, 3 runs (8 atoms, 32 k-points): from 13 s (bands at 15 k-points) to 31 s (bands at 55 k-points) on 4 vCPUs (Intel Xeon), summing to 59 s.", "Our DFT code, r²SCAN+rVV10+SOC single point with band energies (8 atoms, 3×3×3 k-mesh, bands at 13 k-points): 6 s on 16 vCPUs (AMD EPYC).", "Together these used 16 vCPU-minutes."]}}